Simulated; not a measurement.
{"formula": "Sc4PtGa3", "space_group": "P4/mmm", "property": "electric field gradients and quadrupole couplings", "method": {"name": "r²SCAN", "program": "dft", "known_error": "These runs use's own PAW data, which differ from the ground state's."}, "notes": ["The gradients are for atoms at rest. Vzz is the tensor's principal value of largest size. A coupling is the size of eQVzz/h, for the isotope's tabulated quadrupole moment Q (Stone, IAEA, INDC(NDS)-0833, 2021). A site's number counts its element's sites in the structure's order.", "Spin–orbit coupling is left out, which can move the gradients at and beside Pt. In our tests it moved some heavy elements' by next to nothing, and Bi's in Bi₂Se₃ by over half.", "We haven't compared a gradient at Pt with measurement, so the known error doesn't cover it."], "caution": "Some of these results are doubtful; see the notes after them.", "structure": {"cell": {"a": 3.349, "c": 13.139}, "sites": [["Sc", "2g", 0, 0, 0.1193], ["Sc", "2g", 0, 0, 0.3727], ["Pt", "1c", 0.5, 0.5, 0], ["Ga", "1d", 0.5, 0.5, 0.5], ["Ga", "2h", 0.5, 0.5, 0.2468]], "relaxed_in": "r²SCAN", "starting_structure": "a calculated one from the Alexandria database"}, "values": {"sites": {"Sc1": {"Vzz_1e21_V_per_m2": 0.43, "asymmetry": 0.0, "isotope": "45Sc", "quadrupole_coupling_size_MHz": 2.26, "highest_NQR_line_MHz": 0.485}, "Sc2": {"Vzz_1e21_V_per_m2": 0.02}, "Pt": {"Vzz_1e21_V_per_m2": -7.08, "asymmetry": 0.0, "Vzz_axis": "along c"}, "Ga1": {"Vzz_1e21_V_per_m2": -0.27, "asymmetry": 0.0, "isotope": "69Ga", "quadrupole_coupling_size_MHz": 1.13, "highest_NQR_line_MHz": 0.563}, "Ga2": {"Vzz_1e21_V_per_m2": 0.82, "asymmetry": 0.0, "isotope": "69Ga", "quadrupole_coupling_size_MHz": 3.41, "highest_NQR_line_MHz": 1.71}}}, "ground_state": {"method": "r²SCAN", "program": "dft", "energy_above_hull_meV_per_atom": 47, "magnetic_order": "none"}, "notes_on_the_results": {"notes": ["By Löwdin's projections in the DFT code, Pt's d orbitals hold 9.00 electrons, and dxy + dx²−y² − (dxz + dyz)/2 − dz² is +0.01, with z along the axis of Vzz. These counts move charge from anions to cations, so they compare only between sites with like neighbours, and to about 0.03 electron. A positive imbalance makes Vzz more positive, but uneven p orbitals, which aren't counted, often outweigh it.", "The gradient at Pt is what is left of large parts that cancel.", "At Sc1, Sc2, Ga1 and Ga2, a coarser mesh of k-points may change the gradient by up to a quarter, or by 0.04 × 10²¹ V/m² where it is small.", "At Sc2 the asymmetry comes out as 0.00, and 45Sc's coupling and highest NQR line as 0.107 and 0.023 MHz. Only Vzz is given as a value, and it shows only that the gradient is near zero, since in a metal so small a one may be mostly the k-mesh's noise.", "The remaining notes are on the crystal's structure and ground state.", "Another structure of this formula, one from OQMD in space group Pmm2, lies 26 meV per atom below the crystal."]}, "run_times": {"this_property": ["r²SCAN single point with electric field gradients (8 atoms, 2,704 k-points): 48 s on 4 vCPUs (Intel Xeon).", "r²SCAN single point with electric field gradients on a coarser k-mesh as a check (8 atoms, 1,350 k-points): 43 s on 4 vCPUs (Intel Xeon).", "r²SCAN single point (8 atoms, 576 k-points): 29 s on 4 vCPUs (Intel Xeon).", "Together these used 8.0 vCPU-minutes."]}}